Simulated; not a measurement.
{"formula": "Ag4CdSi2S7", "space_group": "Cc", "property": "point defect", "of": {"defect": "S on Si's site", "site": ["Si", "4a", 0.1362, 0.1856, 0.7157]}, "method": {"name": "r²SCAN supercell at one k-point, searched from several starting structures in PBEsol, corrected for its size, and set against HSE06's band edges", "program": "VASP 6.6.1, with our DFT code for the band edges and the permittivity, and pydefect 0.10.1 for the correction"}, "notes": ["The remaining notes are on the crystal's structure and ground state.", "r²SCAN puts Cu's and Ag's filled d levels too high, so such a compound's gap is typically 0.6 to 1.1 eV too narrow, and can close."], "caution": "Some of these results are doubtful; see the notes after them.", "structure": {"cell": {"a": 17.219, "b": 6.712, "c": 10.566, "beta": 93.35}, "sites": [["Ag", "4a", 0, 0.1034, 0], ["Ag", "4a", 0.0675, 0.2875, 0.3618], ["Ag", "4a", 0.219, 0.3033, 0.077], ["Ag", "4a", 0.2705, 0.1688, 0.46], ["Cd", "4a", 0.426, 0.1659, 0.1719], ["Si", "4a", 0.1362, 0.1856, 0.7157], ["Si", "4a", 0.3457, 0.3276, 0.7883], ["S", "4a", 0.0475, 0.3237, 0.8185], ["S", "4a", 0.1088, 0.1121, 0.1717], ["S", "4a", 0.1591, 0.3472, 0.5535], ["S", "4a", 0.2416, 0.1769, 0.8528], ["S", "4a", 0.3173, 0.3661, 0.2633], ["S", "4a", 0.3861, 0.1952, 0.6218], ["S", "4a", 0.4312, 0.2795, 0.9381]], "relaxed_in": "r²SCAN", "starting_structure": "a guess, made by putting other elements into another crystal's structure, and relaxing or resizing it with learned potentials"}, "values": {"host_band_gap_eV": 2.38, "stable_charges": [0, -2], "further_charges_may_be_stable": true, "transition_levels": [{"charges": "0/-2", "above_valence_band_eV": 1.48, "below_conduction_band_eV": 0.9}], "formation_energy_with_fermi_level_at_valence_band_top_eV": {"+2": 1.79, "+1": 1.3, "0": 1.19, "-1": 2.88, "-2": 4.16}, "formation_energy_with_fermi_level_in_mid_gap_eV": 1.19, "growth_for_these_energies": {"favours_the_defect": "most", "chemical_potentials_from_elements_at_0_K_eV": {"S": 0.0, "Si": -2.28}, "in_equilibrium_with": ["elemental S", "solid SiS₂ from the Materials Project"]}, "opposite_growth": {"chemical_potentials_from_elements_at_0_K_eV": {"S": -0.55, "Si": -1.17}, "in_equilibrium_with": ["elemental Ag", "solid SiS₂ from the Materials Project", "solid Ag₁₀Si₃S₁₁ from the Materials Project"], "adds_to_formation_energy_eV": 1.66}, "capture_of_a_carrier": {"charge_before": -2, "captures": "hole", "zero_phonon_line_eV": 1.27, "relaxation_energy_eV": 0.27, "mean_phonon_energy_meV": 22, "huang_rhys_factor": null, "classical_barrier_to_nonradiative_capture_eV": 0.95, "emission_peak_if_radiative_eV": 1.01, "emission_width_at_300_K_eV": 0.29}}, "ground_state": {"method": "r²SCAN", "program": "our DFT code", "energy_above_hull_meV_per_atom": 5, "magnetic_order": "none"}, "notes_on_the_results": {"notes": ["Charges from +2 to −2 were calculated, in a supercell of 84 atoms whose images lie 10.6 Å apart. There, at one mean-value k-point, away from Γ, VASP relaxed 21 defect structures with PBEsol, and then, with r²SCAN, the best at each charge that the defect held. A relaxation stops, often at its first step in the second functional, once it is predicted to gain under 4 meV more in the first or 8 meV in the second, and that gain is counted. One that runs out of steps may have up to 50 meV left. The size correction (after Kumagai and Oba) uses a static permittivity of 9.4 to 9.5 by axis. Of two sites it is on the one that is lowest at a charge of +2, by 0.53 eV in PBEsol. Its other charges were started only there, and on another site its levels may differ.", "Aligned by the mean electrostatic potential, HSE06's valence-band top lies 0.50 eV below r²SCAN's, and its conduction-band bottom 0.19 eV above r²SCAN's, whose gap is 1.69 eV with the supercell's settings. Unless it is said below, a deep level stays put while those edges move, so its depth changes by that edge's shift.", "The level (0/−2) takes more than one electron at once (negative U), and there the charge −1 lies 0.21 eV higher. No positive state was found to be stable in the gap (though the crossing (+1/0) lies only 0.11 eV inside the valence band).", "At a charge of 0, it has 3 S at 2.06 to 2.11 Å, where Si had 4 S at 2.09 to 2.26 Å (of which 1 S is now 3.02 Å away). At a charge of −2, it has 2 S at 2.07 Å, where Si had 4 S at 2.09 to 2.26 Å (of which 2 S are now 3.07 to 3.26 Å away), and lies 0.8 Å off the site, and one Cd atom has moved 1.3 Å towards the defect's site.", "These energies put the crystal 5 meV per atom above its competing phases of other formulas, which is within the functional's error, so it is taken as level with them, which narrows the chemical potentials' range or fixes them.", "At a charge of −2 the defect can capture a hole from the valence-band top, which frees 1.27 eV. The atoms then move, by 21.4 amu^½ Å in mass-weighted distance, and give 0.27 eV to phonons, so the emission peaks at 1.01 eV. Of that relaxation, 0.03 eV is the correction for the cell's size, mostly for the ions' polarisation beyond it. The motion and its forces are only those within the cell. By the forces that set off that motion, the phonons' mean energy is 22 meV, and so the Huang–Rhys factor is 12. That makes the band 0.18 eV wide at half its height in the cold, and 0.29 eV at 300 K. The two states' parabolas cross 0.95 eV up, which is the classical barrier to capture without light. Any error in HSE06's gap passes into these energies. This capture is at the level (−1/−2), 1.27 eV above the valence-band top and 1.11 eV below the conduction-band bottom. That isn't among the levels above, since the state at a charge of −1 misses being stable by 0.21 eV where it comes nearest. In that state, with one unpaired electron and 63% of the atoms' spin on two S, it has 2 S at 2.05 Å, where Si had 4 S at 2.09 to 2.26 Å (of which 2 S are now 2.73 to 3.12 Å away), and lies 0.4 Å off the site, and one Ag atom has moved 0.7 Å off its site. Stiff modes rule the phonons' mean energy, and far softer ones the atoms' motion, so that Huang–Rhys factor can't be trusted. In our tests in GaN, this method's emission peaks were 0.15 to 0.9 eV too low.", "The charge +1 would be stable if its energy weren't taken to move with the valence-band top from r²SCAN to HSE06. In our runs HSE06 gave about two thirds of such defects a positive charge, so any level near that band may be wrong, and +1 may be stable.", "With the Fermi level less than 0.30 eV below the conduction-band bottom its energy is below zero, so it would form until it had pushed the Fermi level back.", "At a charge of +2 and +1, where it isn't stable, the last carriers may be the band's own, which only so small a cell holds near the defect. Only the nearest neighbours are listed, so longer bonds may be left out."], "on_the_method": {"known_error": "This sort of defect wasn't checked systematically, but donors' levels deeper than 0.1 eV were 0.4 eV from measured ones on average, and anion vacancies' 0.6 eV; formation energies were 0.5 eV off for Schottky and Frenkel pairs, nearly all in halides, and a like calculation of neutral oxygen vacancies was 0.8 eV off."}}, "run_times": {"this_property": ["Our DFT code, r²SCAN single point (28 atoms, 24 k-points): 44 s on 4 vCPUs (AMD EPYC).", "Our DFT code, HSE06 single point with band energies (28 atoms, 30 k-points, bands at 2 k-points): 7.4 min on 32 vCPUs (AMD EPYC).", "Our DFT code, r²SCAN single point with band energies (28 atoms, 36 k-points, bands at 4 k-points): 16 s on 16 vCPUs (AMD EPYC).", "Our DFT code, r²SCAN DFPT Γ-point phonons, permittivity and Born charges with their ground state (28 atoms, 24 k-points, further k-points of its own for the field's response): 5.5 min on 16 vCPUs (AMD EPYC).", "pydefect, finite-size charge corrections, 21 runs: 2 s each on 4 vCPUs (Intel Xeon), summing to 42 s.", "Its runs, timed or not, include those on the perfect crystal, and any on an element, but not those behind its hull of competing phases."]}}